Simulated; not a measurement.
{"formula": "Ca2Si5N8", "space_group": "Cc", "property": "Seebeck coefficient against doping and temperature", "of": {"carriers": "holes"}, "method": {"name": "Boltzmann equation at a constant relaxation time, on HSE06's bands with spin–orbit coupling, as our own script fitted them to its levels and r²SCAN's", "program": "The DFT code and BoltzTraP2 26.3.1", "known_error": "In our only tests with gaps over 1 eV in r²SCAN, on three oxides and TiCoSb, whose gaps reach 2.2 eV, it fell short of all 14 measured coefficients, typically by a third. Our checks add no k-points between the lines that a note describes, so a value can occasionally be off by several times what they show, above all where many bands cross near an edge, as in a supercell."}, "notes": ["Each mass is that of one parabolic band with as many holes and the same conductivity or Seebeck coefficient.", "The values without an axis are for grains of all orientations side by side. In so low a symmetry the axes are the conductivity's principal ones, which are found anew at each doping and temperature.", "While one sign of carrier conducts, the coefficient depends on how the relaxation time changes with energy, and not on its length. The second set of values has scattering in proportion to the density of states, which in doped crystals missed measurements by more, nearly always falling short, and sometimes had the wrong sign.", "The highest power factor is sought among the dopings of 10¹⁷ to 10²¹ per cm³ that give the coefficient the carriers' own sign, and leave the Fermi level within 0.5 eV of the gap.", "Doping only moves the Fermi level in the static crystal's bands, which is crude at 10²¹ per cm³. Phonon drag and polarons are left out, and whether the crystal can be so doped or so heated isn't calculated.", "The remaining notes are on the crystal's structure and ground state.", "The gap in r²SCAN is typically 20 to 30% too narrow, by our tests."], "values": {"net_doping_per_cm3": [1e+18, 1e+19, 1e+20, 1e+21], "seebeck_coefficient_microvolt_per_K": {"300 K": [692, 494, 297, 107], "600 K": [750, 552, 353, 156], "900 K": [779, 580, 382, 183]}, "seebeck_coefficient_with_scattering_by_density_of_states_microvolt_per_K": {"300 K": [664, 466, 270, 87], "600 K": [730, 532, 334, 140], "900 K": [766, 568, 369, 173]}, "seebeck_coefficient_by_axis_microvolt_per_K": {"best conducting": {"300 K": [686, 488, 291, 104], "600 K": [746, 548, 349, 152], "900 K": [773, 574, 376, 175]}, "second": {"300 K": [685, 487, 289, 114], "600 K": [762, 564, 366, 172], "900 K": [795, 596, 398, 199]}, "third": {"300 K": [712, 513, 315, 102], "600 K": [742, 543, 344, 140], "900 K": [767, 569, 370, 170]}}, "conductivity_over_relaxation_time_1e18_per_ohm_m_s": {"300 K": [0.0082, 0.082, 0.81, 7.3], "600 K": [0.0066, 0.066, 0.65, 5.9], "900 K": [0.0054, 0.054, 0.53, 4.9]}, "conductivity_over_relaxation_time_by_axis_1e18_per_ohm_m_s": {"best conducting": {"300 K": [0.01, 0.1, 1.0, 8.8], "600 K": [0.0081, 0.081, 0.8, 7.1], "900 K": [0.0065, 0.064, 0.64, 5.8]}, "second": {"300 K": [0.0079, 0.079, 0.78, 6.9], "600 K": [0.0064, 0.064, 0.64, 6.0], "900 K": [0.0056, 0.056, 0.56, 5.3]}, "third": {"300 K": [0.0062, 0.062, 0.62, 6.1], "600 K": [0.0053, 0.053, 0.52, 4.6], "900 K": [0.0041, 0.041, 0.41, 3.6]}}, "fermi_level_below_the_valence_band_top_eV": {"300 K": [-0.15, -0.09, -0.03, 0.06], "600 K": [-0.35, -0.23, -0.11, 0.03], "900 K": [-0.57, -0.39, -0.21, -0.01]}, "conductivity_mass_in_electron_masses": {"300 K": [3.5, 3.5, 3.5, 3.9], "600 K": [4.3, 4.3, 4.3, 4.8], "900 K": [5.2, 5.2, 5.3, 5.8]}, "seebeck_mass_in_electron_masses": {"300 K": [4.7, 4.7, 4.6, 3.9], "600 K": [3.7, 3.6, 3.6, 3.2], "900 K": [3.0, 3.0, 3.0, 2.8]}, "highest_power_factor_over_relaxation_time_1e10_W_per_m_K2_s": {"300 K": 10, "600 K": 15, "900 K": 16}, "doping_at_that_power_factor_per_cm3": {"300 K": 4e+20, "600 K": 7e+20, "900 K": 9e+20}, "seebeck_coefficient_at_that_power_factor_microvolt_per_K": {"300 K": 171, "600 K": 185, "900 K": 193}, "gap_of_these_bands_eV": 4.67}, "structure": {"cell": {"a": 14.338, "b": 5.599, "c": 9.679, "beta": 111.99}, "sites": [["Ca", "4a", 0, 0.2361, 0], ["Ca", "4a", 0.1093, 0.2464, 0.6957], ["Si", "4a", 0.0571, 0.1941, 0.3511], ["Si", "4a", 0.2538, 0.0034, 0.061], ["Si", "4a", 0.2552, 0.2904, 0.3159], ["Si", "4a", 0.3549, 0.4977, 0.124], ["Si", "4a", 0.3618, 0.208, 0.866], ["N", "4a", 0.1283, 0.0098, 0.4944], ["N", "4a", 0.1306, 0.3437, 0.271], ["N", "4a", 0.2949, 0.258, 0.1677], ["N", "4a", 0.295, 0.017, 0.4138], ["N", "4a", 0.3027, 0.2476, 0.6737], ["N", "4a", 0.3331, 0.4859, 0.9329], ["N", "4a", 0.4803, 0.4968, 0.7155], ["N", "4a", 0.4861, 0.1395, 0.9275]], "relaxed_in": "r²SCAN", "starting_structure": "a calculated one from the Materials Project"}, "ground_state": {"method": "r²SCAN", "program": "dft", "energy_above_hull_meV_per_atom": 0, "magnetic_order": "none"}, "notes_on_the_results": {"notes": ["The bands are r²SCAN's, corrected by a fit to HSE06's own levels at 36 k-points. Near the edges the fit misses a point that is left out of it by about 6 meV, on average.", "The bands have a gap of 4.67 eV, against a gap of 3.80 eV in r²SCAN with spin–orbit coupling.", "Within 0.3 eV of their top, the valence bands have maxima at a point near k = (1, 0.36, 0) (2 valleys) and at the zone-boundary point k = (0, 0, 0.5) (one valley, 0.12 eV lower). Here k is in the reciprocal axes of the conventional cell. Valleys with a barrier of under 15 meV between them count as one. Where two bands cross, the interpolation can make the crossing look like a valley.", "The sums count the calculated bands' states within 1.2 eV of the band edges, with BoltzTraP2's limit on the Fermi function's argument (fd._FD_XMAX) set to 60. For the second set, our script finds the mean squared velocity at each energy in bins of 0.005 meV, on up to eight randomly shifted k-meshes.", "BoltzTraP2 interpolated the bands from 2,114 k-points that symmetry leaves distinct, and misses further points near the edges by about 1 meV. The crystal's lattice planes lie up to 9.0 Å apart, so each k-point near a band edge was put on a line of 16 across the zone, at right angles to those planes. As a check, the sums were repeated with lines of half as many, and with a Fourier series that is smoother from one line to the next, each time with other random shifts. That changes the given tables of Seebeck coefficients and conductivities by 3% or less, with a coefficient's size taken as at least 86 μV/K and at most 500."]}, "run_times": {"this_property": ["r²SCAN+SOC single point with band energies, 28 runs (30 atoms, 30 k-points): from 32 s (bands at 6 k-points) to 12 min (bands at 90 k-points) on 16 vCPUs, summing to 1.9 h.", "Gaussian-process model of a hybrid's correction to the bands, 3 runs: 2 s each on 4 vCPUs (AMD EPYC), summing to 6 s.", "HSE06+SOC single point with band energies, 3 runs (30 atoms, 12 k-points, light settings): from 3.2 min to 6.8 min (both of those: bands at 9 k-points) on 32 vCPUs (AMD EPYC), summing to 14 min.", "BoltzTraP2, band interpolation and Boltzmann transport, 3 runs (30 atoms, 24 bands): from 29 s (1,066 irreducible k-points) to 52 s (2,114 irreducible k-points) on 4 vCPUs (AMD EPYC), summing to 2.1 min.", "BoltzTraP2, band interpolation and search for valleys (30 atoms, 24 bands, 227 irreducible k-points): 3 s on 4 vCPUs (AMD EPYC).", "Together these used 38 vCPU-hours."]}}